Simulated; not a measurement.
{"formula": "MgZnO2", "space_group": "R-3m", "property": "point defect", "of": {"defect": "Zn on Mg's site"}, "method": {"name": "r²SCAN supercell at one k-point, searched from several starting structures in PBEsol, corrected for its size, and set against HSE06's band edges", "program": "VASP 6.6.1, with our DFT code for the band edges and the permittivity, and pydefect 0.10.1 for the correction", "known_error": "This sort of defect wasn't checked systematically, but donors' levels deeper than 0.1 eV were 0.4 eV from measured ones on average, and anion vacancies' 0.6 eV, and localised holes were up to 0.8 eV too deep; formation energies were 0.5 eV off for Schottky and Frenkel pairs, nearly all in halides, and a like calculation of neutral oxygen vacancies was 0.8 eV off."}, "notes": ["Charges from +2 to −2 were calculated, in a supercell of 80 atoms whose images lie 9.9 Å apart. There, at one mean-value k-point, away from Γ, VASP relaxed 14 defect structures with PBEsol, and then, with r²SCAN, the best at each charge that the defect held. A relaxation stops, often at its first step in the second functional, once it is predicted to gain under 4 meV more in the first or 8 meV in the second, and that gain is counted. One that runs out of steps may have up to 50 meV left. The size correction (after Kumagai and Oba) uses a static permittivity of 14.0 to 16.5 by axis.", "An electron that might trap itself beside it wasn't sought. Only the nearest neighbours are listed, so longer bonds may be left out. HSE06 often makes so wide a gap too narrow, by a few tenths of an eV or, in the widest, by over 2 eV, so levels may lie further from one edge or both than is given, and one just inside the true gap may be missed. The edges' error also passes into the formation energies of charged states, and of those with a shallow or localised carrier.", "The remaining notes are on the crystal's structure and ground state.", "The gap in r²SCAN is typically 20 to 30% too narrow, by our tests."], "caution": "Some of these results are doubtful; see the notes after them.", "structure": {"cell": {"a": 3.001, "c": 14.626}, "sites": [["Mg", "3a", 0, 0, 0], ["Zn", "3b", 0, 0, 0.5], ["O", "6c", 0, 0, 0.2523]], "relaxed_in": "r²SCAN", "starting_structure": "a calculated one from the Alexandria database"}, "values": {"host_band_gap_eV": 4.47, "stable_charges": [1, 0], "transition_levels": [{"charges": "+1/0", "above_valence_band_eV": 0.59, "below_conduction_band_eV": 3.88}], "formation_energy_with_fermi_level_at_valence_band_top_eV": {"+1": -0.28, "0": 0.3}, "formation_energy_with_fermi_level_in_mid_gap_eV": 0.3, "growth_for_these_energies": {"favours_the_defect": "most", "chemical_potentials_from_elements_at_0_K_eV": {"Zn": 0.0, "Mg": -2.67}, "in_equilibrium_with": ["the phases into which the crystal would decompose, in its place", "solid MgO from the Materials Project", "solid ZnO from the Materials Project"]}, "unpaired_electrons": {"+1": 1, "0": 0}}, "ground_state": {"method": "r²SCAN", "program": "our DFT code", "energy_above_hull_meV_per_atom": 50, "magnetic_order": "none"}, "notes_on_the_results": {"notes": ["Aligned by the mean electrostatic potential, HSE06's valence-band top lies 0.92 eV below r²SCAN's, and its conduction-band bottom 0.19 eV above r²SCAN's, whose gap is 3.36 eV with the supercell's settings. Unless it is said below, a deep level stays put while those edges move, so its depth changes by that edge's shift.", "At the level (+1/0) the hole is localised on and around one Zn (one with 6 O neighbours), though it is at the point of spreading. Its energy is taken from the orbital that it empties, in the distorted cell with that orbital filled, since r²SCAN would spread it out, and moves with the valence-band top from r²SCAN to HSE06. In our tests holes that spread this far over their neighbours came out 0.2 to 0.3 eV too deep in a cell of the usual size.", "At a charge of 0, it has 6 O at 2.12 Å, where Mg had 6 O at 2.10 Å. At a charge of +1 the defect has the localised hole. 32% of its orbital is on one Zn, with 50% in all on four O nearby. The Zn's 6 bonds to O, of 2.12 Å, change by between −0.15 and +0.04 Å.", "These energies put the crystal 50 meV per atom above its competing phases of other formulas, so it is taken as level with them, which narrows the chemical potentials' range or fixes them.", "The following capture's numbers are only for information, and aren't settled, since the carrier is loosely trapped, and in GaN such a one's emission came out 0.8 eV too low. At a charge of +1 the defect can capture an electron from the conduction-band bottom, which frees 3.88 eV. The atoms then move, by 1.8 amu^½ Å in mass-weighted distance, and give 1.30 eV to phonons, so the emission peaks at 2.58 eV. Of that relaxation, 0.43 eV is the correction for the cell's size, mostly for the ions' polarisation beyond it. The motion and its forces are only those within the cell. By the forces that set off that motion, the phonons' mean energy is 63 meV, and so the Huang–Rhys factor is 21. That makes the band 0.68 eV wide at half its height in the cold, and 0.74 eV at 300 K. The two states' parabolas cross 1.3 eV up, which is the classical barrier to capture without light. Any error in HSE06's gap passes into these energies.", "By this method a hole also traps itself in the perfect crystal, by 0.42 eV, so no more than the rest of its depth binds it to the defect.", "O₂ is taken as no richer than at 1000 K and 1 bar, and all else is at 0 K. With the Fermi level less than 0.28 eV above the valence-band top its energy is below zero, so it would form until it had pushed the Fermi level back. No growth is in equilibrium with so unstable a crystal. Its own atoms' chemical potentials are on average 0.05 eV higher than those that are used, and one element's may be many times that, which would shift the formation energies, but not the levels."]}, "run_times": {"this_property": ["Our DFT code, r²SCAN single point (4 atoms, 256 k-points): 5 s on 4 vCPUs (AMD EPYC).", "Our DFT code, HSE06 single point with band energies (4 atoms, 196 k-points, bands at 2 k-points): 9 s on 16 vCPUs (AMD EPYC).", "Our DFT code, r²SCAN single point with band energies (4 atoms, 500 k-points, bands at 4 k-points): 3 s on 4 vCPUs (AMD EPYC).", "Our DFT code, r²SCAN DFPT Γ-point phonons, permittivity and Born charges with their ground state (4 atoms, 256 k-points, further k-points of its own for the field's response): 10 s on 4 vCPUs (AMD EPYC).", "pydefect, finite-size charge corrections, 15 runs: 2 to 3 s each on 4 vCPUs (Intel Xeon), summing to 32 s.", "Its runs, timed or not, include those on the perfect crystal, and any on an element, but not those behind its hull of competing phases."]}}